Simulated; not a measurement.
{"formula": "Ca3CoRhO6", "space_group": "P-1", "property": "electronic permittivity and Born charges", "method": {"name": "HSE06 perturbation theory, with the ions held, on the structure from r²SCAN+U (U = 2.3 eV on Co), in its magnetic order", "program": "dft", "known_error": "In our tests of HSE06 on 15 magnetic insulators, beside four in which it gave no value or didn't finish, the electronic permittivity was typically 6% from the measured one, and no crystal's mean error was much over 10%, except in two compounds of Eu, whose values were 20 and 51% too high, but no tested crystal had a moment on a 4d or 5d metal."}, "notes": ["Those differ slightly, which adds to the error of any difference between the runs, and can by itself fail a check.", "The indices and the reflectance, at normal incidence, hold well below the gap and above the vibrations, and the polarisability is by Clausius and Mossotti's relation. A single permittivity is a mean over directions, and the single index and the reflectance follow from the mean electronic permittivity. The principal indices are listed lowest first, and the birefringence is their spread.", "Tensors have x along a and y in the plane of a and b, and a Born tensor is that of the atom at its site's listed position, with a row for each direction of the field. An element's sites are numbered in the structure's order.", "The structure's stability wasn't tested in HSE06.", "The remaining notes are on the crystal's structure and ground state.", "r²SCAN+U can choose the wrong magnetic order, or give one to a crystal that really has none.", "With a U, an order of the d orbitals can distort a crystal far more than it really does."], "caution": "Some of these results are doubtful; see the notes after them.", "structure": {"cell": {"a": 6.339, "b": 6.419, "c": 6.425, "alpha": 91.47, "beta": 91.88, "gamma": 91.81}, "sites": [["Ca", "2i", 0.1174, 0.385, 0.7482], ["Ca", "2i", 0.2503, 0.8861, 0.6136], ["Ca", "2i", 0.383, 0.7523, 0.1144], ["Co", "2i", 0.2489, 0.2571, 0.2446], ["Rh", "1a", 0, 0, 0], ["Rh", "1h", 0.5, 0.5, 0.5], ["O", "2i", 0.0376, 0.7015, 0.9084], ["O", "2i", 0.0896, 0.9581, 0.2945], ["O", "2i", 0.2039, 0.5509, 0.4152], ["O", "2i", 0.2954, 0.0846, 0.9482], ["O", "2i", 0.4114, 0.2058, 0.5439], ["O", "2i", 0.4631, 0.592, 0.7981]], "relaxed_in": "r²SCAN+U (U = 2.3 eV on Co)", "starting_structure": "a calculated one from the Materials Project"}, "values": {"electronic_permittivity": 5.14, "refractive_index": 2.27, "principal_refractive_indices": [2.056, 2.064, 2.635], "birefringence": 0.579, "reflectance_below_the_gap": 0.151, "electronic_polarisability_Å3_per_formula_unit": 18.1, "electronic_permittivity_tensor": [[5.21, 0.91, 0.91], [0.91, 5.1, 0.88], [0.91, 0.88, 5.13]], "born_charges_e": [{"site": "Ca1", "mean": 2.63, "tensor": [[2.77, 0.09, -0.24], [0.03, 2.7, -0.21], [-0.28, -0.33, 2.41]]}, {"site": "Ca2", "mean": 2.63, "tensor": [[2.43, -0.37, -0.39], [-0.22, 2.73, 0.06], [-0.23, 0.07, 2.72]]}, {"site": "Ca3", "mean": 2.62, "tensor": [[2.77, -0.23, 0.08], [-0.28, 2.41, -0.33], [0.03, -0.21, 2.69]]}, {"site": "Co", "mean": 0.86, "tensor": [[1.14, -0.4, -0.45], [-0.3, 0.73, -0.36], [-0.32, -0.33, 0.72]]}, {"site": "Rh1", "mean": 4.32, "tensor": [[4.55, 1.77, 1.75], [2.02, 3.85, 1.49], [1.57, 1.53, 4.57]]}, {"site": "Rh2", "mean": 4.34, "tensor": [[4.49, 1.78, 1.82], [1.58, 4.58, 1.54], [2.06, 1.5, 3.95]]}, {"site": "O1", "mean": -2.09, "tensor": [[-2.04, 0.41, -0.25], [0.12, -2.53, -0.47], [-0.24, -0.36, -1.72]]}, {"site": "O2", "mean": -2.23, "tensor": [[-1.91, -0.19, -0.41], [-0.27, -1.95, 0.38], [-0.51, 0.18, -2.84]]}, {"site": "O3", "mean": -2.21, "tensor": [[-2.85, 0.09, -0.46], [0.37, -2.02, -0.24], [-0.5, -0.21, -1.75]]}, {"site": "O4", "mean": -2.22, "tensor": [[-2.89, -0.49, 0.07], [-0.54, -1.74, -0.18], [0.35, -0.24, -2.03]]}, {"site": "O5", "mean": -2.22, "tensor": [[-1.89, -0.42, -0.16], [-0.5, -2.86, 0.17], [-0.26, 0.36, -1.91]]}, {"site": "O6", "mean": -2.09, "tensor": [[-2.04, -0.27, 0.41], [-0.22, -1.69, -0.33], [0.14, -0.45, -2.55]]}]}, "ground_state": {"method": "r²SCAN+U", "program": "dft", "energy_above_hull_meV_per_atom": 20, "magnetic_order": "antiferromagnetic", "kind_of_order_is_decided_in_this_method": false}, "notes_on_the_results": {"notes": ["The field's first k-mesh was too coarse, so HSE06's response is from a finer one.", "Where the gap without exact exchange is narrow or closed, as it is here, HSE06's electronic permittivity can be far off.", "The remaining notes are on the crystal's structure and ground state.", "The crystal's structure is within 0.1 Å of space group C2/c.", "The crystal's relaxation began in space group R-3c with 22 atoms in the primitive cell, and didn't keep that symmetry.", "The magnetic order is undecided, since the lowest states are too close to rank with confidence.", "The crystal has moments on Rh, which has no U, and in our tests on such compounds the gap in r²SCAN+U was typically a third of HSE06's.", "The ground state leaves out spin–orbit coupling, which is strong on Rh, and can change or remove the moments, and with them the order and any gap."]}, "run_times": {"this_property": ["HSE06 single point (44 atoms, 16 k-points, spin-polarised): 63 min on 16 vCPUs (AMD EPYC).", "HSE06 DFPT permittivity and Born charges with their ground state (44 atoms, 16 k-points, spin-polarised): 3.7 h on 32 vCPUs (AMD EPYC).", "PBEsol+U single point, 5 runs (44 atoms, spin-polarised): from 23 s (24 k-points) to 59 s (72 k-points) on 16 vCPUs (AMD EPYC), summing to 2.9 min.", "PBEsol+U search for the lowest filling of the orbitals (44 atoms, 6 k-points, spin-polarised, light settings): 9.4 min on 4 vCPUs (AMD EPYC).", "PBEsol+U single point (44 atoms, 24 k-points, spin-polarised): 64 s on 16 vCPUs (AMD EPYC).", "PBEsol+U single point with band energies, 2 runs (44 atoms, 72 k-points, spin-polarised): 1.8 min (bands at 59 k-points) and 2.9 min (bands at 156 k-points) on 16 vCPUs (AMD EPYC).", "HSE06 DFPT permittivity and Born charges with their ground state (44 atoms, 64 k-points, further k-points of its own for the field's response, spin-polarised): 3.3 h on 32 vCPUs (Intel Xeon).", "Together these used 242 vCPU-hours."]}}